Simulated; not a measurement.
{"material": "YPt₃ on ZnO(10-10)", "family": "contacts to zinc oxide and gallium oxide", "design": {"semiconductor": "ZnO", "face": "(10-10)", "contact": "YPt3"}, "name": "YPt₃ on ZnO(10-10)", "semiconductor": "ZnO", "semiconductor_face": "(10-10)", "contact": "YPt3", "contact_structure": "relaxed from COD 1537937", "contact_space_group": "Pm-3m", "spin": "none, so any magnetic order is left out", "terminating_element": null, "segregated_element": null, "method": "Periodic cells of alternating semiconductor and contact, each with two interfaces and its own orientation of the contact, which takes the strain. The learned potential PET-MAD chose each cell's endings and arrangement. Our DFT code then relaxed all but the semiconductor's middle in r²SCAN (PAW, 480 eV). A barrier joins r²SCAN's Fermi level to the bulk's HSE06 band edges through the electrostatic potential in that middle, with spin–orbit coupling in the valence edge. It and the interface energy are means of the cell's two interfaces. The interface energy is against the bulk semiconductor and the strained contact, whose strain energy is the learned potential's, at the chemical potentials given, which are in the middle of any range that is left free, and against the pure element for any added atoms. That with no reservoir has each cell at the potentials that favour it least, of those that the two crystals allow. A relaxation has settled once its forces are under 0.12 eV/Å and the next step promises under 0.03 eV, or once they are under 0.35 eV/Å and two steps have gained under 0.03 eV.", "check_against_measurements": {"summary": "This method failed its comparison with measurements on such contacts. Against published electron barriers of 28 contacts on ZnO and β-Ga₂O₃, it was 0.57 eV off (root mean square), and 0.28 eV too low on average. The difference between two contacts was 0.75 eV off, which is worse than the 0.25 eV of predicting none, as it makes barriers vary with the metal far more than measured ones do. Compounds and interface energies are unchecked. That comparison came before the search was made to favour stoichiometric faces, and a rerun of most of its cases was still worse than predicting none. The calculated gaps of ZnO and β-Ga₂O₃ are only 2.50 and 4.19 eV, against a measured 3.35 (as quoted in Allen's thesis, University of Canterbury, 2008) and 4.88 (as quoted by Mock et al., Physical Review B 96, 245205, 2017), so hole barriers are probably too low. So these values are this method's, and aren't known to be a real contact's.", "properties": {}}, "notes": ["every interface is clean and at 0 K; the search lets the outer 3 to 4 Å of each crystal mix, which for a reactive metal can take up most or all of the contact, as that may be only 11 Å thick", "the search is short and can miss the lowest arrangement, and the barriers have no image lowering or band bending", "the k-mesh is shifted to leave out the zone's centre, so states at a band's very edge aren't sampled; a negative barrier means that the Fermi level lies in the band, and its size is rough", "VASP supplied the band edges' small steps from the k-mesh to the true extrema, and the spin–orbit shift", "in choosing the cells, any more or less O than a stoichiometric face has was priced at whichever end of the semiconductor's range of chemical potentials favours it least"], "caution": "Some of these results are doubtful; see the notes after them.", "electron_barrier_eV": -0.19, "hole_barrier_eV": 2.69, "hse06_band_gap_eV": 2.5, "interface_energy_J_per_m2": -0.06, "interface_energy_with_no_reservoir_J_per_m2": 0.86, "values_are": "means over the cells", "cells_without_a_result": 0, "barrier_standard_error_eV": 0.27, "barrier_standard_error_is": "from the 0.27 eV by which such a contact's cells usually scatter", "chemical_potentials_against_the_elements_eV": {"Zn": -1.64, "O": -1.64, "Y": -2.14, "Pt": -0.71}, "cells": [{"contact_face": "(100)", "contact_strains_percent": [6.9, -5.6], "area_angstrom2": 67.7, "formula": "O62Pt40Y17Zn62", "electron_barrier_eV": -0.19, "hole_barrier_eV": 2.69, "interface_energy_J_per_m2": -0.06, "rough_electron_barriers_at_the_semiconductors_upper_and_lower_faces_from_the_field_in_its_middle_eV": [-0.03, -0.35], "k_mesh": [4, 2, 1], "largest_force_eV_per_angstrom": 0.074, "relaxation_settled": true, "thickest_mixed_layer_angstrom": 2.3, "contact_atoms": 57, "contact_atoms_over_3.6_angstrom_from_the_semiconductors": 35, "structure_from_the_learned_potential": {"lattice_angstrom": [[3.239, 5.226, 0.0], [-9.716, 5.226, 0.0], [-4.386, 1.161, 37.32]], "species": ["Pt", "Pt", "Pt", "Pt", "Pt", "Pt", "Pt", "Pt", "Pt", "Pt", "Pt", "Y", "Pt", "Y", "Y", "Pt", "Zn", "Y", "Zn", "O", "O", "Zn", "Y", "O", "O", "Zn", "Zn", "O", "Zn", "O", "O", "Zn", "Zn", "Zn", "O", "O", "O", "Zn", "Zn", "O", "O", "O", "O", "O", "Zn", "Zn", "Zn", "Zn", "Zn", "O", "Zn", "O", "Zn", "O", "Zn", "O", "Zn", "O", "Zn", "O", "Zn", "O", "Zn", "O", "Zn", "O", "Zn", "O", "Zn", "O", "Zn", "O", "Zn", "O", "Zn", "O", "Zn", "O", "Zn", "O", "Zn", "O", "Zn", "O", "Zn", "O", "Zn", "O", "Zn", "O", "Zn", "O", "Zn", "O", "Zn", "O", "Zn", "O", "Zn", "O", "Zn", "O", "Zn", "O", "Zn", "O", "Zn", "O", "Zn", "O", "Zn", "O", "Zn", "O", "Zn", "Zn", "Zn", "O", "O", "O", "O", "Zn", "Zn", "O", "Zn", "O", "Zn", "O", "O", "Zn", "O", "Zn", "Zn", "O", "O", "Zn", "O", "O", "Zn", "Y", "Zn", "O", "Y", "Pt", "Y", "Y", "Pt", "Zn", "Pt", "Pt", "Pt", "Pt", "Pt", "Pt", "Pt", "Pt", "Pt", "Pt", "Pt", "Pt", "Pt", "Y", "Y", "Y", "Y", "Pt", "Pt", "Pt", "Pt", "Pt", "Pt", "Pt", "Pt", "Pt", "Pt", "Pt", "Pt", "Y", "Y", "Y", "Y"], "cartesian_positions_angstrom": [[-6.473, 8.454, -15.059], [-1.024, 1.713, -15.032], [0.79, 4.422, -14.938], [-4.061, 7.17, -14.898], [-5.435, 4.792, -14.845], [-3.219, 3.214, -14.775], [-1.657, 5.74, -14.752], [-8.34, 7.05, -13.9], [-7.753, 4.472, -13.769], [2.752, 5.205, -12.96], [0.263, 6.279, -12.877], [-2.274, 8.041, -12.86], [-3.555, 5.231, -12.781], [-0.802, 3.348, -12.778], [-5.656, 7.28, -12.5], [1.689, 3.125, -11.459], [-3.218, 3.095, -11.419], [-8.304, 5.259, -10.802], [1.544, 5.509, -10.638], [-5.098, 2.796, -10.543], [-4.98, 8.266, -10.515], [-4.761, 5.126, -10.489], [-1.622, 5.727, -10.414], [-1.519, 3.448, -10.3], [-6.451, 5.64, -9.561], [0.311, 2.674, -9.433], [-6.67, 7.745, -9.433], [-0.104, 0.665, -9.381], [-3.476, 7.855, -9.335], [0.169, 5.964, -9.192], [-3.395, 5.826, -9.183], [-2.605, 2.582, -8.942], [-6.472, 5.229, -7.573], [-6.505, 10.415, -7.548], [-6.489, 8.406, -7.589], [-0.005, 3.203, -7.537], [-3.259, 8.46, -7.511], [0.029, 5.172, -7.38], [-3.279, 5.25, -7.329], [-3.194, 3.275, -7.306], [-8.107, 5.81, -6.619], [-1.599, 5.861, -6.529], [1.66, 5.823, -6.512], [-4.937, 5.869, -6.524], [-4.893, 7.852, -6.541], [-1.652, 7.839, -6.534], [-8.084, 7.788, -6.57], [-1.526, 2.562, -6.426], [-1.62, 5.248, -4.639], [-1.61, 3.271, -4.641], [1.626, 5.198, -4.629], [1.618, 3.218, -4.724], [-4.869, 5.227, -4.646], [-4.861, 3.247, -4.681], [-8.094, 5.245, -4.69], [-4.862, 8.484, -4.695], [-3.239, 2.62, -3.74], [0.0, 5.866, -3.74], [0.0, 2.62, -3.74], [0.0, 0.64, -3.74], [-3.239, 7.846, -3.74], [-3.239, 5.866, -3.74], [-6.478, 7.846, -3.74], [-6.478, 5.866, -3.74], [0.0, 5.233, -1.87], [0.0, 3.253, -1.87], [0.0, 0.008, -1.87], [-6.478, 8.479, -1.87], [-3.239, 5.233, -1.87], [-3.239, 3.253, -1.87], [-6.478, 5.233, -1.87], [-3.239, 8.479, -1.87], [-1.619, 2.62, -0.935], [1.619, 5.866, -0.935], [1.619, 2.62, -0.935], [-8.097, 5.866, -0.935], [-4.858, 2.62, -0.935], [-1.619, 5.866, -0.935], [-4.858, 7.846, -0.935], [-4.858, 5.866, -0.935], [1.619, 5.233, 0.935], [1.619, 3.253, 0.935], [-8.097, 5.233, 0.935], [-4.858, 8.479, 0.935], [-1.619, 5.233, 0.935], [-1.619, 3.253, 0.935], [-4.858, 5.233, 0.935], [-4.858, 3.253, 0.935], [0.0, 2.62, 1.87], [0.0, 0.64, 1.87], [-6.478, 7.846, 1.87], [-6.478, 5.866, 1.87], [-3.239, 2.62, 1.87], [0.0, 5.866, 1.87], [-3.239, 7.846, 1.87], [-3.239, 5.866, 1.87], [0.0, 0.008, 3.74], [-6.478, 8.479, 3.74], [-6.478, 5.233, 3.74], [-3.239, 8.479, 3.74], [0.0, 5.233, 3.74], [0.0, 3.253, 3.74], [-3.239, 5.233, 3.74], [-3.239, 3.253, 3.74], [1.614, 2.628, 4.676], [-8.112, 5.864, 4.695], [-4.865, 7.875, 4.677], [-4.857, 5.903, 4.628], [-1.609, 2.604, 4.64], [1.622, 5.841, 4.718], [-4.857, 2.581, 4.602], [-1.612, 5.837, 4.695], [-4.827, 5.239, 6.456], [-4.812, 3.27, 6.445], [-8.188, 5.261, 6.554], [1.61, 5.218, 6.574], [-1.576, 5.176, 6.558], [-1.541, 3.201, 6.515], [1.567, 3.233, 6.579], [-4.893, 8.503, 6.596], [-6.489, 5.918, 7.326], [-3.18, 7.852, 7.321], [-3.211, 2.545, 7.306], [-3.226, 5.902, 7.377], [-6.535, 7.895, 7.497], [0.014, 5.806, 7.575], [-0.013, 2.602, 7.593], [-0.034, 0.57, 7.68], [-3.092, 3.361, 9.053], [-6.401, 5.315, 9.105], [-2.974, 8.541, 9.182], [-3.187, 5.293, 9.242], [2.741, 5.149, 9.502], [-6.728, 8.327, 9.484], [-0.006, 3.239, 9.479], [0.138, 5.285, 9.524], [-1.625, 5.989, 10.157], [-4.836, 5.933, 10.146], [-4.587, 2.775, 10.167], [-4.737, 8.116, 10.343], [-1.743, 2.719, 10.314], [-7.66, 5.394, 10.623], [1.332, 2.294, 10.951], [1.69, 5.866, 11.644], [-5.701, 5.08, 12.037], [-1.476, 5.961, 12.31], [-3.286, 3.285, 12.311], [-6.203, 9.547, 12.663], [-4.352, 7.679, 13.048], [1.168, 4.079, 13.693], [-6.899, 7.183, 13.645], [0.176, 1.384, 13.815], [-1.369, 3.846, 14.16], [-3.637, 5.407, 14.138], [-5.227, 3.032, 14.243], [-2.657, 1.446, 14.258], [-7.521, 4.692, 14.345], [0.821, 4.938, 16.381], [-7.986, 6.426, 16.347], [-3.937, 7.725, 16.226], [-3.256, 3.56, 16.288], [-0.754, 2.312, 16.379], [-6.437, 9.006, 15.984], [-5.529, 5.174, 16.269], [-1.635, 6.148, 16.164], [-1.197, 4.304, 18.341], [-0.365, 0.317, 18.333], [-5.952, 7.138, 18.276], [-5.201, 3.062, 18.259], [1.307, 3.065, 18.333], [-7.638, 4.369, 18.282], [-3.583, 5.684, 18.28], [-2.806, 1.691, 18.335], [0.862, 4.957, 20.365], [-8.004, 6.375, 20.353], [-4.01, 7.616, 20.31], [-3.203, 3.707, 20.354], [-0.825, 2.321, 20.343], [-6.361, 8.982, 20.504], [-5.632, 5.031, 20.333], [-1.53, 6.337, 20.295]]}, "structure_relaxed_in_r2scan": {"lattice_angstrom": [[3.239, 5.226, 0.0], [-9.716, 5.226, 0.0], [-4.383, 1.18, 37.248]], "species": ["Pt", "Pt", "Pt", "Pt", "Pt", "Pt", "Pt", "Pt", "Pt", "Pt", "Pt", "Y", "Pt", "Y", "Y", "Pt", "Zn", "Y", "Zn", "O", "O", "Zn", "Y", "O", "O", "Zn", "Zn", "O", "Zn", "O", "O", "Zn", "Zn", "Zn", "O", "O", "O", "Zn", "Zn", "O", "O", "O", "O", "O", "Zn", "Zn", "Zn", "Zn", "Zn", "O", "Zn", "O", "Zn", "O", "Zn", "O", "Zn", "O", "Zn", "O", "Zn", "O", "Zn", "O", "Zn", "O", "Zn", "O", "Zn", "O", "Zn", "O", "Zn", "O", "Zn", "O", "Zn", "O", "Zn", "O", "Zn", "O", "Zn", "O", "Zn", "O", "Zn", "O", "Zn", "O", "Zn", "O", "Zn", "O", "Zn", "O", "Zn", "O", "Zn", "O", "Zn", "O", "Zn", "O", "Zn", "O", "Zn", "O", "Zn", "O", "Zn", "O", "Zn", "O", "Zn", "Zn", "Zn", "O", "O", "O", "O", "Zn", "Zn", "O", "Zn", "O", "Zn", "O", "O", "Zn", "O", "Zn", "Zn", "O", "O", "Zn", "O", "O", "Zn", "Y", "Zn", "O", "Y", "Pt", "Y", "Y", "Pt", "Zn", "Pt", "Pt", "Pt", "Pt", "Pt", "Pt", "Pt", "Pt", "Pt", "Pt", "Pt", "Pt", "Pt", "Y", "Y", "Y", "Y", "Pt", "Pt", "Pt", "Pt", "Pt", "Pt", "Pt", "Pt", "Pt", "Pt", "Pt", "Pt", "Y", "Y", "Y", "Y"], "cartesian_positions_angstrom": [[-6.483, 8.441, -15.05], [-1.023, 1.657, -15.019], [0.799, 4.427, -14.921], [-4.046, 7.165, -14.863], [-5.408, 4.82, -14.809], [-3.202, 3.209, -14.758], [-1.651, 5.727, -14.711], [-8.361, 7.043, -13.893], [-7.734, 4.479, -13.834], [2.773, 5.156, -12.939], [0.294, 6.273, -12.866], [-2.237, 8.034, -12.894], [-3.523, 5.256, -12.755], [-0.834, 3.38, -12.848], [-5.644, 7.33, -12.492], [1.646, 3.115, -11.484], [-3.199, 3.103, -11.437], [-8.296, 5.298, -10.846], [1.547, 5.505, -10.658], [-5.083, 2.826, -10.503], [-5.007, 8.304, -10.483], [-4.761, 5.132, -10.507], [-1.617, 5.741, -10.434], [-1.534, 3.473, -10.221], [-6.441, 5.68, -9.548], [0.273, 2.698, -9.455], [-6.704, 7.782, -9.456], [-0.105, 0.691, -9.395], [-3.486, 7.858, -9.352], [0.166, 5.982, -9.18], [-3.399, 5.849, -9.181], [-2.681, 2.599, -8.954], [-6.467, 5.238, -7.604], [-6.507, 10.428, -7.584], [-6.488, 8.421, -7.588], [-0.004, 3.211, -7.521], [-3.258, 8.47, -7.512], [0.034, 5.172, -7.4], [-3.273, 5.264, -7.349], [-3.195, 3.288, -7.286], [-8.104, 5.814, -6.62], [-1.595, 5.868, -6.52], [1.663, 5.831, -6.507], [-4.937, 5.874, -6.52], [-4.893, 7.86, -6.559], [-1.657, 7.843, -6.542], [-8.082, 7.794, -6.587], [-1.526, 2.57, -6.433], [-1.619, 5.247, -4.653], [-1.61, 3.27, -4.628], [1.628, 5.195, -4.646], [1.619, 3.216, -4.712], [-4.871, 5.229, -4.662], [-4.863, 3.249, -4.67], [-8.093, 5.246, -4.715], [-4.862, 8.484, -4.688], [-3.239, 2.62, -3.74], [0.0, 5.866, -3.74], [0.0, 2.62, -3.74], [0.0, 0.64, -3.74], [-3.239, 7.846, -3.74], [-3.239, 5.866, -3.74], [-6.478, 7.846, -3.74], [-6.478, 5.866, -3.74], [0.0, 5.233, -1.87], [0.0, 3.253, -1.87], [0.0, 0.008, -1.87], [-6.478, 8.479, -1.87], [-3.239, 5.233, -1.87], [-3.239, 3.253, -1.87], [-6.478, 5.233, -1.87], [-3.239, 8.479, -1.87], [-1.619, 2.62, -0.935], [1.619, 5.866, -0.935], [1.619, 2.62, -0.935], [-8.097, 5.866, -0.935], [-4.858, 2.62, -0.935], [-1.619, 5.866, -0.935], [-4.858, 7.846, -0.935], [-4.858, 5.866, -0.935], [1.619, 5.233, 0.935], [1.619, 3.253, 0.935], [-8.097, 5.233, 0.935], [-4.858, 8.479, 0.935], [-1.619, 5.233, 0.935], [-1.619, 3.253, 0.935], [-4.858, 5.233, 0.935], [-4.858, 3.253, 0.935], [0.0, 2.62, 1.87], [0.0, 0.64, 1.87], [-6.478, 7.846, 1.87], [-6.478, 5.866, 1.87], [-3.239, 2.62, 1.87], [0.0, 5.866, 1.87], [-3.239, 7.846, 1.87], [-3.239, 5.866, 1.87], [0.0, 0.008, 3.74], [-6.478, 8.479, 3.74], [-6.478, 5.233, 3.74], [-3.239, 8.479, 3.74], [0.0, 5.233, 3.74], [0.0, 3.253, 3.74], [-3.239, 5.233, 3.74], [-3.239, 3.253, 3.74], [1.613, 2.627, 4.697], [-8.112, 5.863, 4.686], [-4.866, 7.873, 4.697], [-4.857, 5.901, 4.62], [-1.607, 2.6, 4.654], [1.622, 5.837, 4.711], [-4.858, 2.575, 4.616], [-1.61, 5.832, 4.688], [-4.822, 5.237, 6.468], [-4.814, 3.268, 6.44], [-8.182, 5.258, 6.566], [1.614, 5.215, 6.593], [-1.573, 5.169, 6.578], [-1.54, 3.195, 6.51], [1.568, 3.227, 6.581], [-4.892, 8.499, 6.592], [-6.483, 5.922, 7.313], [-3.174, 7.85, 7.352], [-3.214, 2.535, 7.331], [-3.223, 5.903, 7.368], [-6.533, 7.895, 7.528], [0.017, 5.8, 7.574], [-0.02, 2.6, 7.62], [-0.028, 0.566, 7.678], [-3.087, 3.374, 9.042], [-6.386, 5.329, 9.107], [-2.97, 8.554, 9.182], [-3.175, 5.3, 9.263], [2.734, 5.145, 9.527], [-6.716, 8.338, 9.48], [-0.021, 3.239, 9.482], [0.155, 5.286, 9.57], [-1.604, 6.015, 10.144], [-4.83, 5.966, 10.125], [-4.57, 2.812, 10.199], [-4.724, 8.16, 10.383], [-1.764, 2.749, 10.364], [-7.654, 5.426, 10.602], [1.308, 2.297, 10.988], [1.682, 5.863, 11.664], [-5.676, 5.122, 12.057], [-1.513, 5.981, 12.322], [-3.286, 3.315, 12.329], [-6.245, 9.535, 12.723], [-4.371, 7.692, 13.066], [1.156, 4.116, 13.728], [-6.915, 7.216, 13.689], [0.196, 1.418, 13.805], [-1.38, 3.843, 14.157], [-3.643, 5.431, 14.152], [-5.245, 3.049, 14.226], [-2.657, 1.457, 14.225], [-7.557, 4.722, 14.339], [0.798, 4.947, 16.321], [-7.996, 6.402, 16.361], [-3.96, 7.733, 16.198], [-3.26, 3.544, 16.26], [-0.756, 2.301, 16.369], [-6.454, 8.991, 16.032], [-5.539, 5.161, 16.271], [-1.646, 6.163, 16.141], [-1.208, 4.299, 18.284], [-0.386, 0.307, 18.323], [-5.962, 7.136, 18.272], [-5.209, 3.056, 18.226], [1.298, 3.092, 18.291], [-7.656, 4.363, 18.268], [-3.584, 5.688, 18.24], [-2.806, 1.671, 18.291], [0.855, 4.957, 20.336], [-7.981, 6.41, 20.309], [-4.005, 7.61, 20.279], [-3.2, 3.701, 20.298], [-0.821, 2.324, 20.282], [-6.348, 9.001, 20.487], [-5.63, 5.023, 20.302], [-1.53, 6.33, 20.222]]}}], "notes_on_the_results": {"notes": ["in cell 1 one or more of the contact's atoms have at least four O neighbours, as in their oxide, which the mixed layer's thickness can miss; the barrier is that of this reacted interface", "at electron barriers under 0.37 eV the Fermi level is inside r²SCAN's own conduction band, whose electrons may hold the barrier up", "in its cell the two crystals have mixed, so the interface isn't abrupt: the barrier there is that of the mixed layer found, and not of the contact's own crystal and face, and the interface energy includes the heat of that reaction, as far as this thin cell and short search let it go", "the search could add or remove atoms at the chemical potentials given, as if from a reservoir, and the interface energy includes what that gained; had the two crystals been their only source, with pure elements left over, the same cells would give 0.86 J/m², or less if those elements reacted in turn"]}, "run_times": ["structure search with the learned potential PET-MAD (181 atoms): 1,034 s on 16 vCPUs (AMD EPYC).", "r²SCAN relaxation in our DFT code (181 atoms): 124 s on 16 vCPUs (AMD EPYC).", "r²SCAN single point in our DFT code (181 atoms): 493 s on 16 vCPUs (AMD EPYC)."]}